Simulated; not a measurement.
{"formula": "Sc2In", "space_group": "P-62m", "property": "electric field gradients and quadrupole couplings", "method": {"name": "r²SCAN", "program": "dft", "known_error": "In our tests on 74 crystals, none a known magnet or with a U, 83 quadrupole couplings lay typically 10% from the measured ones, but small ones can be far off, and in four salts with nearly degenerate d orbitals Fe's Mössbauer splittings were mostly 1.6 to 3 times too large."}, "notes": ["The gradients are for atoms at rest. Vzz is the tensor's principal value of largest size. A coupling is the size of eQVzz/h, for the isotope's tabulated quadrupole moment Q (Stone, IAEA, INDC(NDS)-0833, 2021). A site's number counts its element's sites in the structure's order.", "Spin–orbit coupling is left out, which can move the gradients at and beside In. In our tests it moved some heavy elements' by next to nothing, and Bi's in Bi₂Se₃ by over half.", "The gradients are those of the magnetic state, whose order, uneven filling of the orbitals or slight distortion can give a site a gradient or an asymmetry that the structure's symmetry forbids. Where it makes a site's atoms differ, the largest is given. An NQR line leaves out the hyperfine field of that order, which would split it.", "The remaining notes are on the crystal's structure and ground state.", "r²SCAN can give a metal moments that are too large, or that the real one lacks, and can choose the wrong order."], "caution": "Some of these results are doubtful; see the notes after them.", "values": {"sites": {"Sc1": {"Vzz_1e21_V_per_m2": -2.05, "asymmetry": 0.08, "isotope": "45Sc", "quadrupole_coupling_size_MHz": 10.9, "highest_NQR_line_MHz": 2.34}, "Sc2": {"Vzz_1e21_V_per_m2": 0.34, "asymmetry": 0.8, "isotope": "45Sc", "quadrupole_coupling_size_MHz": 1.8, "highest_NQR_line_MHz": 0.359}, "In1": {"Vzz_1e21_V_per_m2": 15.0, "asymmetry": 0.0, "Vzz_axis": "along c", "isotope": "115In", "quadrupole_coupling_size_MHz": 280, "highest_NQR_line_MHz": 46.7}, "In2": {"Vzz_1e21_V_per_m2": 19.7, "asymmetry": 0.0, "Vzz_axis": "along c", "isotope": "115In", "quadrupole_coupling_size_MHz": 367, "highest_NQR_line_MHz": 61.1}}}, "structure": {"cell": {"a": 8.343, "c": 3.529}, "sites": [["Sc", "3f", 0.3821, 0, 0], ["Sc", "3g", 0.7153, 0, 0.5], ["In", "1a", 0, 0, 0], ["In", "2d", "1/3", "2/3", 0.5]], "relaxed_in": "r²SCAN", "starting_structure": "a calculated one from the Alexandria database"}, "ground_state": {"method": "r²SCAN", "program": "dft", "energy_above_hull_meV_per_atom": 58, "magnetic_order": "ferromagnetic"}, "notes_on_the_results": {"notes": ["By Löwdin's projections, In1's p orbital along the axis of Vzz holds 0.80 electrons, and the two across it 1.10 each on average; In2's p orbital along the axis of Vzz holds 0.75 electrons, and the two across it 1.08 each on average. These counts move charge from anions to cations, so they compare only between sites with like neighbours, and to about 0.03 electron. In our tests such counts followed large changes of a gradient, but not always those of about 10%.", "At Sc1 and Sc2, a coarser mesh of k-points may change the gradient by up to a quarter, or by 0.04 × 10²¹ V/m² where it is small.", "The remaining notes are on the crystal's structure and ground state.", "The crystal lies 58 meV per atom above another structure of this formula, one from the Materials Project in space group P6_3/mmc."]}, "run_times": {"this_property": ["r²SCAN single point with electric field gradients, 2 runs (9 atoms, spin-polarised): 26 s (1,152 k-points) and 1.9 min (2,300 k-points) on 16 vCPUs.", "r²SCAN single point (9 atoms, 504 k-points, spin-polarised): 4.4 min on 4 vCPUs (Intel Xeon).", "Together these used 54 vCPU-minutes."]}}